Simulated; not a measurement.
{"formula": "La2MgTiO6", "space_group": "P2_1/c", "property": "Bader charges", "method": {"name": "r²SCAN, with Bader's analysis of the density", "program": "our DFT code", "known_error": "In our tests on over 100 crystals, our DFT code's and VASP's mean charges of an element differed by 0.01 e in the median, and by about 0.3 e at most, in perchlorates, where our DFT code's match a calculation with all the electrons."}, "notes": ["A Bader charge is not an oxidation state: in a salt it's usually smaller, and in an alloy it also counts how the atoms share the space.", "Our own script averages the atoms' charges, and gives any maximum of the density on a bond between two like atoms of a non-metal or metalloid to those atoms.", "The remaining notes are on the crystal's structure and ground state.", "In a wide-gap oxide of Ti, V, Nb, Ta, Mo or W, the gap in r²SCAN is typically 0 to 15% below the measured edge of absorption, by our tests."], "values": {"mean_charges_e": {"La": 2.15, "Mg": 1.75, "Ti": 2.32, "O": -1.39}, "mean_basin_volumes_Å3": {"La": 17.5, "Mg": 4.4, "Ti": 6.6, "O": 12.7}}, "structure": {"cell": {"a": 5.558, "b": 5.588, "c": 9.624, "beta": 125.19}, "sites": [["La", "4e", 0.2562, 0.0323, 0.7495], ["Mg", "2a", 0, 0, 0], ["Ti", "2d", 0.5, 0, 0.5], ["O", "4e", 0.1795, 0.0172, 0.257], ["O", "4e", 0.2632, 0.7084, 0.0403], ["O", "4e", 0.3342, 0.221, 0.042]], "relaxed_in": "r²SCAN", "starting_structure": "a measured one from the Crystallography Open Database"}, "ground_state": {"method": "r²SCAN", "program": "our DFT code", "energy_above_hull_meV_per_atom": 0, "magnetic_order": "none"}, "run_times": {"this_property": ["Our DFT code, r²SCAN single point with Bader charges (20 atoms, 150 k-points): 7 s on 16 vCPUs (AMD EPYC)."]}}